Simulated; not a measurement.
{"formula": "BaAgMgF6", "space_group": "C2/m", "property": "magnetic ordering temperature, exchange couplings and magnons", "method": {"name": "r²SCAN fit to collinear orders' energies, with a classical Monte Carlo", "program": "The DFT code and UppASD 6.0.2", "known_error": "Our tests had too few crystals with such spins to give its error."}, "notes": ["These values belong to the calculated collinear order, which may well not be the real one, and another order would have others.", "The couplings are from the energies of collinear orders, with the relaxed crystal held. 14 runs were made, in cells of up to 72 atoms. The k-meshes have 12 to 24 points.", "The magnons are from linear spin-wave theory without anisotropy.", "The Curie–Weiss temperature is much rougher than an ordering temperature, and can have the wrong sign where couplings compete.", "A coupling's neighbours are the number of such pairs that an atom of its first site has, on average.", "With the same couplings, quantum spins S would have mean-field and Curie–Weiss temperatures (S + 1)/S times as large as these classical ones.", "The remaining notes are on the crystal's structure and ground state.", "r²SCAN can choose the wrong magnetic order, or give one to a crystal that really has none."], "caution": "Some of these results are doubtful; see the notes after them.", "structure": {"cell": {"a": 11.56, "b": 7.124, "c": 7.409, "beta": 118.92}, "sites": [["Ag", "4e", 0.25, 0.25, 0], ["Ba", "4i", 0.3465, 0, 0.6105], ["Mg", "2a", 0, 0, 0], ["Mg", "2c", 0, 0, 0.5], ["F", "4i", 0.0653, 0, 0.8026], ["F", "4i", 0.3656, 0, 0.1314], ["F", "8j", 0.1333, 0.202, 0.1413], ["F", "8j", 0.1339, 0.1906, 0.5452]], "relaxed_in": "r²SCAN", "starting_structure": "a calculated one from the Alexandria database"}, "values": {"neel_temperature_K": null, "mean_field_temperature_K": 36, "curie_weiss_temperature_K": -36, "model_keeps_the_order": true, "magnon_bandwidth_meV": 19, "fastest_magnon_speed_km_per_s": 10, "slowest_magnon_speed_km_per_s": 0.47, "mean_spins_with_what_they_induce_μB": {"Ag": 1.0}, "chief_couplings": [{"pair": "Ag–Ag", "distance_Å": 3.56, "neighbours": 2, "spins": "opposed", "J_meV": -4.69}, {"pair": "Ag–Ag", "distance_Å": 5.78, "neighbours": 2, "spins": "opposed", "J_meV": 0.05}, {"pair": "Ag–Ag", "distance_Å": 6.79, "neighbours": 2, "spins": "parallel", "J_meV": 0.1}, {"pair": "Ag–Ag", "distance_Å": 6.79, "neighbours": 2, "spins": "parallel", "J_meV": -0.03}, {"pair": "Ag–Ag", "distance_Å": 6.85, "neighbours": 2, "spins": "opposed", "J_meV": 0.0}, {"pair": "Ag–Ag", "distance_Å": 7.12, "neighbours": 2, "spins": "parallel", "J_meV": -0.03}, {"pair": "Ag–Ag", "distance_Å": 7.41, "neighbours": 2, "spins": "parallel", "J_meV": 0.01}]}, "ground_state": {"method": "r²SCAN", "program": "dft", "energy_above_hull_meV_per_atom": 45, "magnetic_order": "antiferromagnetic"}, "notes_on_the_results": {"notes": ["They are fitted to E = −Σ J e·e over pairs of unit vectors, so a positive J favours parallel spins. There are 7 couplings, out to 7.4 Å, which take in those of longer bonds. The fit misses the energies by 0.00 meV per spin, where those energies span 9.5 meV per spin. Divalent silver is like divalent copper, for which KCuF₃ came out over four times too warm, and it has hardly been tested here.", "All of one atom's couplings add up to: Ag +9.35 meV. In such a sum each counts as positive where it favours this order. In the model, parallel spins lie 9.3 meV per spin above this order, with the structure held.", "In the model this order is stable against every small turn, so no spiral, canting or other order lies lower.", "In a classical Monte Carlo (UppASD) it orders at 3.5 K, against 36 K in mean field. Its couplings of over a twentieth of the strongest join the spins only into chains. The Monte Carlo's figure then rests on what little holds the order together, and on the shape of the sample that was simulated, so it isn't given as a value. Whether and where the real crystal orders would also depend on quantum fluctuations and on the anisotropy, which is left out.", "The remaining notes are on the crystal's structure and ground state.", "The crystal's relaxation began in space group Imma with 18 atoms in the primitive cell, and didn't keep that symmetry.", "Without a U, the gap in r²SCAN of a compound with moments on an open d shell can be several times too narrow."]}, "run_times": {"this_property": ["r²SCAN single point, 14 runs (spin-polarised): from 9 s (36 atoms, 24 k-points) to 32 s (72 atoms, 12 k-points) on 16 vCPUs, summing to 4.1 min.", "UppASD, classical Heisenberg Monte Carlo temperature scan with the model's ground state and spin waves (4 spins and 28 couplings per cell, supercells of some thousands of spins): 15 s on 16 vCPUs (Intel Xeon).", "Together these used 69 vCPU-minutes."]}}